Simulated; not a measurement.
{"formula": "Sc5Se2", "space_group": "C2/c", "property": "plasma frequency and Fermi velocity", "method": {"name": "r²SCAN", "program": "The DFT code and BoltzTraP2 26.3.1", "known_error": "In our tests on 28 metals, its plasma frequencies missed the measured ones by 13% in the median and were mostly too high, most of all in the magnets Fe and FeSn, at 1.7 and 2.6 times the measured."}, "notes": ["BoltzTraP2 interpolated the bands from 1504 irreducible k-points. The sums over the Fermi surface are at 300 K, without spin–orbit coupling. The plasma frequency is Drude's, unscreened. All electrons are taken to have one mean free path λ, which isn't calculated. Correlations that make electrons heavier are left out."], "values": {"plasma_frequency_eV": 1.56, "rms_fermi_velocity_1e5_m_per_s": 1.43, "resistivity_times_mean_free_path_1e-16_ohm_m2": 31.3, "lowest_plasma_frequency_eV": 1.35, "highest_plasma_frequency_eV": 1.84, "resistivity_times_mean_free_path_along_best_axis_1e-16_ohm_m2": 23.4, "resistivity_times_mean_free_path_along_worst_axis_1e-16_ohm_m2": 40.1}, "structure": {"cell": {"a": 15.252, "b": 6.277, "c": 6.493, "beta": 96.8}, "sites": [["Sc", "4e", 0, 0.1195, 0.25], ["Sc", "8f", 0.0987, 0.4414, 0.925], ["Sc", "8f", 0.2225, 0.1304, 0.2863], ["Se", "8f", 0.1127, 0.1702, 0.6013]], "relaxed_in": "r²SCAN", "starting_structure": "a calculated one from the Alexandria database"}, "ground_state": {"method": "r²SCAN", "program": "dft", "energy_above_hull_meV_per_atom": 78, "magnetic_order": "none"}, "notes_on_the_results": {"notes": ["The plasma frequency is 1.84 eV at 15° from [101], 1.43 at 29° from [10−1] and 1.35 along b, with a root mean square of 1.56. On their own k-mesh, these sums have 1.00 states per eV and atom at the Fermi level.", "The resistivity times λ is 23.4 × 10⁻¹⁶ Ω m² at 15° from [101], 35.6 at 29° from [10−1] and 40.1 along b, with a harmonic mean of 31.3."]}, "run_times": {"this_property": ["r²SCAN single point with band energies, 7 runs (14 atoms, 162 k-points): from 13 s (bands at 69 k-points) to 82 s (bands at 1,504 k-points) on 16 vCPUs (AMD EPYC), summing to 4.2 min.", "BoltzTraP2, band interpolation and Boltzmann transport, 4 runs (14 atoms, 9 bands): from 3 s (199 irreducible k-points) to 12 s (1,504 irreducible k-points) on 4 vCPUs (AMD EPYC), summing to 23 s.", "Together these used 68 vCPU-minutes."]}}